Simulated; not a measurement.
{"series": "Exchange of hydroxide, oxide or water for HF, to give Mo(V) with 5 × fluoride, at a net charge of q", "what_changes": "the net charge q, by protons", "about": "These values are gathered from the members' own records, and the series may have further members that aren't given here. A pair of members is compared in the methods that have both. The methods disagree on it if two put it in opposite orders, each by more than any stated margin, and it's otherwise too close to tell if one is within that margin. Signs are counted likewise. A percentage is null where the mean size is within the margin. Agreement between methods doesn't show that they're right.", "quantities": [{"quantity": "log₁₀ K of exchange, with no outer waters", "methods_and_checks": ["Single points in def2-TZVPD and SMD water, with any CCSD(T) in a local approximation (DLPNO) and near its basis limit, on B3LYP-D4's structures and vibrations of the lowest forms that a learned potential proposed, at 25 °C. Each species' form was chosen by ωB97M-V, allowing for outer waters, and so needn't be its lowest without them, or in another method. We found too few measured constants of this sort to check it. As a rough guide, this is the check of our binding constants. Against 553 binding constants that were measured, or follow from measured constants, ωB97M-V's values with no outer waters were 9.3 powers of ten off on average (185% of their mean size), with a mean error of +9.3."], "members": [{"member": "q = 0", "note": "[MoOF₃(HF)(H₂O)] + HF ⇌ [MoF₅(H₂O)] + H₂O.", "ωB97M-V": -6.2, "PBE0-D3(BJ)": -5.7, "r²SCAN-D4": -2.3, "LC-ωPBE-D3(BJ)": -4.8}, {"member": "q = −1", "note": "[MoOF₄(H₂O)]⁻ + HF ⇌ [MoF₅(OH)]⁻ + H₂O.", "ωB97M-V": -9.6, "PBE0-D3(BJ)": -8.7, "r²SCAN-D4": -6.6, "LC-ωPBE-D3(BJ)": -8.8}], "agreement": {"margin": 0.5, "all methods": {"on_each_member's_sign": {"agree": 2, "disagree": 0}, "on_each_pair's_order": {"agree": 1, "disagree": 0}}, "PBE0-D3(BJ) against ωB97M-V": {"on_each_member's_sign": {"agree": 2, "disagree": 0}, "on_each_pair's_order": {"agree": 1, "disagree": 0}, "mean_difference": 0.7, "mean_absolute_difference_as_percent_of_the_mean_size": 8.9, "mean_absolute_difference_in_changes_between_members_as_percent_of_their_mean_size": 11.8}, "r²SCAN-D4 against ωB97M-V": {"on_each_member's_sign": {"agree": 2, "disagree": 0}, "on_each_pair's_order": {"agree": 1, "disagree": 0}, "mean_difference": 3.45, "mean_absolute_difference_as_percent_of_the_mean_size": 43.7, "mean_absolute_difference_in_changes_between_members_as_percent_of_their_mean_size": 26.5}, "LC-ωPBE-D3(BJ) against ωB97M-V": {"on_each_member's_sign": {"agree": 2, "disagree": 0}, "on_each_pair's_order": {"agree": 1, "disagree": 0}, "mean_difference": 1.1, "mean_absolute_difference_as_percent_of_the_mean_size": 13.9, "mean_absolute_difference_in_changes_between_members_as_percent_of_their_mean_size": 17.6}}}, {"quantity": "the product's shortest bond from the centre to that ligand, in Å", "methods_and_checks": ["B3LYP-D4 in C-PCM water, with no outer waters. Each species' form was chosen by ωB97M-V, allowing for outer waters, and so needn't be its lowest without them, or in another method."], "members": [{"member": "q = 0", "note": "In [MoF₅(H₂O)].", "B3LYP-D4": 1.846}, {"member": "q = −1", "note": "In [MoF₅(OH)]⁻.", "B3LYP-D4": 1.904}]}]}